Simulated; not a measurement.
{"formula": "NbRhZn", "space_group": "P6_3/mmc", "property": "plasma frequency and Fermi velocity", "method": {"name": "r²SCAN", "program": "The DFT code and BoltzTraP2 26.3.1", "known_error": "In our tests on 28 metals, its plasma frequencies missed the measured ones by 13% in the median and were mostly too high, most of all in the magnets Fe and FeSn, at 1.7 and 2.6 times the measured."}, "notes": ["BoltzTraP2 interpolated the bands from 1183 irreducible k-points. The sums over the Fermi surface are at 300 K, without spin–orbit coupling. The plasma frequency is Drude's, unscreened. All electrons are taken to have one mean free path λ, which isn't calculated. Correlations that make electrons heavier are left out."], "values": {"plasma_frequency_eV": 5.72, "rms_fermi_velocity_1e5_m_per_s": 4.88, "resistivity_times_mean_free_path_1e-16_ohm_m2": 8.12, "lowest_plasma_frequency_eV": 5.21, "highest_plasma_frequency_eV": 6.62, "resistivity_times_mean_free_path_along_best_axis_1e-16_ohm_m2": 6.75, "resistivity_times_mean_free_path_along_worst_axis_1e-16_ohm_m2": 9.03}, "structure": {"cell": {"a": 4.399, "c": 5.319}, "sites": [["Nb", "2a", 0, 0, 0], ["Rh", "2c", "1/3", "2/3", 0.25], ["Zn", "2d", "1/3", "2/3", 0.75]], "relaxed_in": "r²SCAN", "starting_structure": "a calculated one from the Alexandria database"}, "ground_state": {"method": "r²SCAN", "program": "dft", "energy_above_hull_meV_per_atom": 48, "magnetic_order": "none"}, "notes_on_the_results": {"notes": ["The plasma frequency is 5.21 eV in the ab plane and 6.62 along c, with a root mean square of 5.72. On their own k-mesh, these sums have 0.78 states per eV and atom at the Fermi level.", "The resistivity times λ is 9.03 × 10⁻¹⁶ Ω m² in the ab plane and 6.75 along c, with a harmonic mean of 8.12.", "The remaining notes are on the crystal's structure and ground state.", "The crystal's relaxation began in space group Pnma with 12 atoms in the primitive cell, and ended within 0.03 Å of the higher symmetry of space group P6_3/mmc."]}, "run_times": {"this_property": ["r²SCAN single point with band energies, 5 runs (6 atoms, 648 k-points): from 13 s (bands at 80 k-points) to 47 s (bands at 320 k-points) on 4 vCPUs (Intel Xeon), summing to 2.2 min.", "r²SCAN single point with band energies, 2 runs (6 atoms, 648 k-points): 11 s (bands at 432 k-points) and 15 s (bands at 1,183 k-points) on 16 vCPUs (Intel Xeon).", "BoltzTraP2, band interpolation and Boltzmann transport, 4 runs (6 atoms, 6 bands): from 10 s (189 irreducible k-points) to 30 s (1,183 irreducible k-points) on 4 vCPUs, summing to 66 s.", "Together these used 20 vCPU-minutes."]}}